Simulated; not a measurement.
{"formula": "Sr(NO3)2", "space_group": "Pa-3", "property": "point defect", "of": {"defect": "La on Sr's site"}, "method": {"name": "r²SCAN supercell at one k-point, searched from several starting structures in PBEsol, corrected for its size, and set against HSE06's band edges", "program": "VASP 6.6.1, with our DFT code for the band edges and the permittivity, and pydefect 0.10.1 for the correction"}, "notes": ["Where La has a partly filled d or f shell, its levels are less sure, since r²SCAN misplaces such a shell.", "This La has its usual valence at a charge of +1, so at −1 the last electrons may be trapped on the host's atoms beside it. Only the nearest neighbours are listed, so longer bonds may be left out. HSE06 often makes so wide a gap too narrow, by a few tenths of an eV or, in the widest, by over 2 eV, so levels may lie further from one edge or both than is given, and one just inside the true gap may be missed. The edges' error also passes into the formation energies of charged states, and of those with a shallow or localised carrier.", "The remaining notes are on the crystal's structure and ground state.", "The gap in r²SCAN is typically 20 to 30% too narrow, by our tests."], "structure": {"cell": {"a": 7.767}, "sites": [["Sr", "4a", 0, 0, 0], ["N", "8c", 0.3412, 0.3412, 0.3412], ["O", "24d", 0.0273, 0.7296, 0.7806]], "relaxed_in": "r²SCAN", "starting_structure": "a measured one from the Crystallography Open Database"}, "values": {"host_band_gap_eV": 5.88, "stable_charges": [1, -1], "further_charges_may_be_stable": true, "transition_levels": [{"charges": "+1/-1", "above_valence_band_eV": 4.48, "below_conduction_band_eV": 1.4}], "formation_energy_with_fermi_level_at_valence_band_top_eV": {"+1": -1.48, "0": 3.05, "-1": 7.48}, "formation_energy_with_fermi_level_in_mid_gap_eV": 1.46, "growth_for_these_energies": {"chemical_potentials_from_elements_at_0_K_eV": {"La": -8.45, "Sr": -5.45}, "in_equilibrium_with": ["N₂ gas at 1000 K and 1 bar", "solid La₂O₃ from the Materials Project", "solid SrO from the Materials Project"]}, "capture_of_a_carrier": {"charge_before": -1, "captures": "hole", "zero_phonon_line_eV": 4.42, "relaxation_energy_eV": 2.41, "mean_phonon_energy_meV": 46, "huang_rhys_factor": null, "classical_barrier_to_nonradiative_capture_eV": 0.42, "emission_peak_if_radiative_eV": 2.02, "emission_width_at_300_K_eV": 0.93}}, "ground_state": {"method": "r²SCAN", "program": "our DFT code", "energy_above_hull_meV_per_atom": 0, "magnetic_order": "none"}, "notes_on_the_results": {"notes": ["Charges from +1 to −1 were calculated, in a supercell of 72 atoms whose images lie 11.0 Å apart. There, at one mean-value k-point, away from Γ, VASP relaxed 13 defect structures with PBEsol, and then, with r²SCAN, the best at each charge that the defect held. A relaxation stops, often at its first step in the second functional, once it is predicted to gain under 4 meV more in the first or 8 meV in the second, and that gain is counted. One that runs out of steps may have up to 50 meV left. The size correction (after Kumagai and Oba) uses a static permittivity of 5.6.", "Aligned by the mean electrostatic potential, HSE06's valence-band top lies 0.93 eV below r²SCAN's, and its conduction-band bottom 0.58 eV above r²SCAN's, whose gap is 4.36 eV with the supercell's settings. Unless it is said below, a deep level stays put while those edges move, so its depth changes by that edge's shift.", "The level (+1/−1) takes more than one electron at once, but there the charge 0 lies 0.06 eV higher, so near that a negative U isn't shown.", "At a charge of +1, it has 12 O at 2.63 to 2.75 Å and 6 N at 3.11 Å, where Sr had 12 O at 2.71 to 2.82 Å and 6 N at 3.17 Å. At a charge of −1, it has 7 O at 1.98 to 2.80 Å and 4 N at 3.10 to 3.34 Å, where Sr had 12 O at 2.71 to 2.82 Å and 6 N at 3.17 Å (of which 2 N are now 3.41 to 3.82 Å away and 5 O are now 2.95 to 3.70 Å away), and lies 0.7 Å off the site, and one N atom has moved 0.8 Å off its site.", "By these energies the crystal can't form from N₂ and O₂ at 1000 K and 1 bar (−1.03 eV for N and −1.10 eV for O), so the growth that needs the least of those gases is taken, whether or not it is the best.", "At a charge of −1 the defect can capture a hole from the valence-band top, which frees 4.42 eV. The atoms then move, by 12.0 amu^½ Å in mass-weighted distance, and give 2.41 eV to phonons, so the emission peaks at 2.02 eV. Of that relaxation, 0.40 eV is the correction for the cell's size, mostly for the ions' polarisation beyond it. The motion and its forces are only those within the cell. By the forces that set off that motion, the phonons' mean energy is 46 meV, and so the Huang–Rhys factor is 53. That makes the band 0.78 eV wide at half its height in the cold, and 0.93 eV at 300 K. The two states' parabolas cross 0.42 eV up, which is the classical barrier to capture without light. Any error in HSE06's gap passes into these energies. This capture is at the level (0/−1), 4.42 eV above the valence-band top and 1.46 eV below the conduction-band bottom. That isn't among the levels above, since the state at a charge of 0 misses being stable by 0.06 eV where it comes nearest. In that state, with one unpaired electron and 62% of the atoms' spin on six N, it has 12 O at 2.63 to 2.79 Å and 6 N at 3.10 to 3.13 Å, where Sr had 12 O at 2.71 to 2.82 Å and 6 N at 3.17 Å. Stiff modes rule the phonons' mean energy, and far softer ones the atoms' motion, so that Huang–Rhys factor can't be trusted. The hole is taken from its band's edge, though by this method it first traps itself in this crystal, by 1.00 eV, which would lower the zero-phonon line by as much. In our tests in GaN, this method's emission peaks were 0.15 to 0.9 eV too low.", "With the Fermi level less than 1.48 eV above the valence-band top its energy is below zero, so it would form until it had pushed the Fermi level back."], "on_the_method": {"known_error": "Twenty donors' levels were 0.15 eV from measured ones on average, but the seven deeper than 0.1 eV were 0.4 off and the worst 1.4; formation energies were 0.5 eV off for Schottky and Frenkel pairs, nearly all in halides, and a like calculation of neutral oxygen vacancies was 0.8 eV off."}}, "run_times": {"this_property": ["Our DFT code, r²SCAN single point (36 atoms, 3×3×3 k-mesh): 7 s on 4 vCPUs (Intel Xeon 6975P-C).", "Our DFT code, HSE06 single point (36 atoms, 3×3×3 k-mesh): 44 s on 16 vCPUs (AMD EPYC).", "Our DFT code, HSE06 single point with band energies (36 atoms, 3×3×3 k-mesh, bands at 1 k-point): 76 s on 16 vCPUs (AMD EPYC).", "Our DFT code, r²SCAN single point with band energies (36 atoms, 54 k-points, bands at 4 k-points): 16 s on 4 vCPUs (AMD EPYC).", "Our DFT code, r²SCAN DFPT Γ-point phonons, permittivity and Born charges with their ground state (36 atoms, 3×3×3 k-mesh, further k-points of its own for the field's response): 47 s on 16 vCPUs (AMD EPYC).", "pydefect, finite-size charge corrections, 13 runs: 2 to 3 s each on 4 vCPUs, summing to 30 s.", "Its runs, timed or not, include those on the perfect crystal, and any on an element, but not those behind its hull of competing phases."]}}